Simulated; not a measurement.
{"formula": "AgCuHgGeTe4", "space_group": "I-4", "property": "quasiparticle band gap", "method": {"name": "G₀W₀ from HSE06 with the DFT code's correction for the incomplete basis, without phonons or spin–orbit coupling", "program": "The DFT code, with the basis correction from", "known_error": "In our tests on 40 compounds of Cu, G₀W₀ from HSE06 with the basis correction and the self-energy's diagonal alone missed 27 measured band gaps by 0.2 eV on average (by 5% in the median) and by 0.9 at worst, and was too wide in 20 and too narrow in 7. It lay from 0.15 eV above to 0.96 eV above the 13 measured optical gaps, which excitons can lower, and differed from them by 14% in the median. Spin–orbit coupling was included in 1 of those tests. So narrow a gap in HSE06 may give a larger error."}, "notes": ["Spin–orbit coupling on Hg and Te can narrow the gap by tenths of an eV or more where their p or d states form a band edge, above all a degenerate one.", "The remaining notes are on the crystal's structure and ground state.", "r²SCAN+rVV10 puts Cu's and Ag's filled d levels too high, so such a compound's gap is typically 0.6 to 1.1 eV too narrow, and can close."], "caution": "Some of these results are doubtful; see the notes after them.", "values": {"band_gap_eV": 0.32, "gap_type": "direct", "valence_top_at": "Γ", "conduction_bottom_at": "Γ", "least_direct_gap_eV": 0.32, "numerical_error_eV": 0.25, "quasiparticle_weight_at_valence_top": 0.72, "quasiparticle_weight_at_conduction_bottom": 0.74, "gap_between_the_same_states_in_HSE06_eV": 0.24, "gap_between_the_same_states_with_bare_exchange_eV": 4.9, "band_gap_with_spin_orbit_eV": null}, "structure": {"cell": {"a": 6.292, "c": 12.058}, "sites": [["Ag", "2a", 0, 0, 0], ["Cu", "2b", 0, 0, 0.5], ["Hg", "2c", 0, 0.5, 0.25], ["Ge", "2d", 0, 0.5, 0.75], ["Te", "8g", 0.2211, 0.2521, 0.6177]], "relaxed_in": "r²SCAN+rVV10", "starting_structure": "a calculated one from the Open Quantum Materials Database"}, "ground_state": {"method": "r²SCAN+rVV10", "program": "dft", "energy_above_hull_meV_per_atom": 8, "band_gap_eV": 0.0, "band_gap_with_spin_orbit_eV": 0.0, "magnetic_order": "none"}, "notes_on_the_results": {"notes": ["On 64 k-points, with the screening and the empty bands cut off at 100 eV, G₀W₀'s gap is an unconverged 0.17 eV between the final edge states. Extrapolating the mesh, from 32 and 64 points, changes that by +0.04 eV. The DFT code's own correction for the incomplete basis, taken from two further runs on that finer mesh, one without it and one with it and with the program's own choice of bands and screening cutoff, changes it by +0.12 eV. The numerical error is about ±0.25 eV, mostly from the basis. The basis's share of that error isn't measured for this crystal, but is taken as 40% of the correction, and at least 0.25 eV.", "A gap as narrow as HSE06's screens too strongly, and one step of GW from it is unreliable.", "The compact d levels of Ag and Cu converge very slowly with the basis in GW, so where they form a band edge, the gap rests on the DFT code's correction for that basis, and may be off by a few tenths of an eV.", "The gap with spin–orbit coupling isn't given. The coupling's effect is taken from r²SCAN's band edges, and without a hybrid the crystal has hardly any gap.", "As is usual, this G₀W₀ takes only the self-energy's diagonal, and linearises the quasiparticle equation. The weights Z are from the runs without the basis correction.", "The DFT code gives the quasiparticle levels and their correction for the basis, and our own scripts extrapolate them in k-points and interpolate them onto a denser mesh of k-points."]}, "run_times": {"this_property": ["G₀W₀@HSE06 quasiparticle energies with their ground state (8 atoms, 32 k-points, 610 bands, 100 eV screening cutoff): 56 s on 16 vCPUs (AMD EPYC).", "G₀W₀@HSE06 quasiparticle energies with their ground state (8 atoms, 4×4×4 k-mesh, 610 bands, 100 eV screening cutoff): 76 s on 60 vCPUs (Intel Xeon).", "r²SCAN+rVV10 single point with band energies (8 atoms, 200 k-points, bands at 4 k-points): 18 s on 4 vCPUs (AMD EPYC).", "G₀W₀@HSE06 quasiparticle energies without the basis correction, with their ground state (8 atoms, 4×4×4 k-mesh, 610 bands, 100 eV screening cutoff): 16 min on 4 vCPUs (Intel Xeon).", "G₀W₀@HSE06 quasiparticle energies with the basis correction, with their ground state (8 atoms, 4×4×4 k-mesh, 381 bands, 100 eV screening cutoff): 14 min on 4 vCPUs (Intel Xeon).", "r²SCAN single point, 2 runs (8 atoms): 9 s (36 k-points) and 41 s (432 k-points) on 4 vCPUs (AMD EPYC).", "r²SCAN single point with band energies, 2 runs (8 atoms, 200 k-points): 18 s (bands at 144 k-points) and 32 s (bands at 476 k-points) on 16 vCPUs (AMD EPYC).", "r²SCAN single point with band energies, 2 runs (8 atoms, 200 k-points): 22 s (bands at 8 k-points) and 26 s (bands at 15 k-points) on 4 vCPUs (AMD EPYC).", "Together these used 3.9 vCPU-hours."]}}